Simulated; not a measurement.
{"formula": "Ti5Pd3", "space_group": "P4/mmm", "property": "magnetic ground state among collinear orders", "method": {"name": "r²SCAN", "program": "dft", "known_error": "On metals with no moment on V to Ni or in an f shell in our tests, it told rightly whether a magnet has a net moment or is an antiferromagnet in 4 of 7, gave moments to 7 of 18 that have no magnetic order, and made weak magnets' moments several times too large. Its competing phases and elements may have used any of our builds. Put on one zero, their energies agreed within 0.13 meV per atom in nine of ten, but about one magnetic run in fifty ended in another state."}, "notes": ["The moments are spins alone, and a site's is that within a sphere whose radius is about 0.4 of its atom's shortest bond.", "A label such as Ti1 counts that element's sites, in the structure's order.", "r²SCAN can give a metal moments that are too large, or that the real one lacks, and can choose the wrong order."], "caution": "Some of these results are doubtful; see the notes after them.", "structure": {"cell": {"a": 2.931, "c": 14.787}, "sites": [["Ti", "1a", 0, 0, 0], ["Ti", "2g", 0, 0, 0.2479], ["Ti", "2h", 0.5, 0.5, 0.3748], ["Pd", "1b", 0, 0, 0.5], ["Pd", "2h", 0.5, 0.5, 0.1281]], "relaxed_in": "r²SCAN", "starting_structure": "a calculated one from the Alexandria database"}, "values": {"magnetic_order": "antiferromagnetic", "kind_of_order_is_decided_in_this_method": false, "net_moment_μB_per_formula_unit": 0.0, "site_moments_μB": {"Ti1": [0.75, -0.75]}, "list_of_orders": [{"order": "spins opposed in none of the Ti1–Ti1 pairs at 2.93 Å and all at 14.76 Å", "energy_meV_per_magnetic_atom": -0.2}, {"order": "parallel spins", "energy_meV_per_magnetic_atom": 0}, {"order": "spins opposed in none of the Ti1–Ti1 pairs at 2.93 Å and half at 14.76 Å", "energy_meV_per_magnetic_atom": 0.0}, {"order": "the ground state's order (spins opposed in 1/4 of the Ti1–Ti1 pairs at 2.93 Å and all at 14.76 Å)", "energy_meV_per_magnetic_atom": 4.5}]}, "ground_state": {"method": "r²SCAN", "program": "dft", "energy_above_hull_meV_per_atom": 16}, "notes_on_the_results": {"notes": ["By their coarse meshes of k-points, the list's energies can be several meV off.", "The magnetic order is undecided, since the lowest states are too close to rank with confidence. One of them has a net moment of 0.9 μB per formula unit, and the values are for another. Spins are opposed in 1/4 of the Ti1–Ti1 pairs at 2.93 Å and in half at 4.14 Å. The spins form (102) layers 2.7 Å apart, two up and two down.", "This is the lowest state found from ten collinear starts. The list's distances and energies, per magnetic atom, are from rougher runs with fewer k-points, on the structure relaxed from parallel spins. With the two compared states relaxed and with the full k-points, this state lies 2.1 meV per magnetic atom below parallel spins. The order that is lowest in the list ends 2.0 meV per magnetic atom above this one. The list leaves out further states, from +17.1 up. The atoms that count as magnetic here are 1/5 of the Ti.", "In its magnetic order, a distortion shifts atoms by up to 0.05 Å, which is averaged out in the structure that is given."]}}